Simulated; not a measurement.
{"material": "amorphous Ca₀.₆La₀.₄O₁.₂ on 4H-SiC", "family": "amorphous insulators on GaN and silicon carbide", "design": {"channel": "4H-SiC", "host": "Ca", "guest": "La", "share": 0.4, "nitrogen": 0}, "what": "one cell of amorphous Ca₀.₆La₀.₄O₁.₂", "formula": "Ca27La18O54", "method": "Quenched from the melt with the learned potential PET-MAD, which also gave the vibrations, and relaxed with its cell in r²SCAN (our DFT code). The gap with vibrations is from one snapshot, so its difference from the gap at rest is noisy. A gap is at Γ. It passes over one filled level for every 20 anions, and up to as many empty ones that are spread over fewer than ten atoms. The optical permittivity is from r²SCAN in VASP.", "check_against_measurements": {"summary": "Barriers for holes were compared with 18 photoemission values from three groups, mostly of simple oxides on GaN. A change of insulator within one group's values was 0.63 eV off, against 1.03 eV for predicting no change, but among the metal oxides alone it was hardly better than predicting no change. Barriers for electrons failed the same check (1.6 eV off, no better than no change), and oxynitrides, the interface's own dipole and the other properties are unchecked.", "properties": {"barrier for holes": {"bar": "missed, with an error in a change of 0.63 eV, where 0.5 was allowed and predicting no change gives 1.03", "least_change_taken_as_resolved": "0.65 eV"}}, "failed": {"barrier for electrons": "an error in a change of 1.63 eV, against a bar of 0.50 and 1.60 for predicting no change"}}, "known_limit": "Against 12 measured cases on GaN and SiC, ten of this method's conduction edges were within about 0.8 eV, as often high as low. MgO's was about 3 eV too low, and that of an oxide of Al and Ti 1.5 eV too high. So a change in the barrier for electrons between insulators was no better than predicting none.", "caveats": ["By our own rule, a cell is partly crystallised if its cations' strongest Bragg peak is over half a perfect crystal's. Glassy ones have 0.15 to 0.4 of it, and some lie between.", "The hybrid's gaps of these glasses can miss those of real films by about 2 eV either way. Silica's is 9.9 eV against a measured 8.9 (Afanas'ev and Stesmans, 2000), and MgO's barriers on GaN are 2.3 eV for holes and 0.1 for electrons, against a measured 1.2 and 2.8 (Supardan and colleagues, 2019)."], "quench_ps": 13.8, "partly_crystallised": false, "density_g_cm3": 4.311, "optical_permittivity_zz": 3.577, "gap_ev": {"r2scan": 2.994, "hse06": 3.951, "dielectric_dependent_pbe0": 4.926, "dielectric_dependent_pbe0_with_vibrations": 4.497}, "cations": {"Ca": {"anions_around": 5.222, "median_bond_angstrom": 2.328}, "La": {"anions_around": 5.833, "median_bond_angstrom": 2.432}}, "largest_force_left_ev_angstrom": 0.216, "structure_from_learned_potential": {"lattice_angstrom": [[12.185, 0.0, 0.0], [0.0, 12.185, 0.0], [0.0, 0.0, 12.185]], "sites_fractional": [["O", 0.3119, 0.4526, 0.0685], ["Ca", 0.176, 0.2231, 0.1864], ["Ca", 0.1479, 0.3757, 0.3984], ["Ca", 0.8445, 0.9328, 0.892], ["La", 0.0119, 0.8074, 0.6957], ["O", 0.6661, 0.9456, 0.4849], ["La", 0.146, 0.5449, 0.1062], ["Ca", 0.7291, 0.877, 0.6527], ["Ca", 0.0394, 0.1201, 0.9625], ["La", 0.3789, 0.4638, 0.2682], ["O", 0.8442, 0.1247, 0.9222], ["O", 0.3596, 0.8252, 0.3812], ["Ca", 0.3136, 0.0152, 0.9778], ["Ca", 0.8313, 0.6032, 0.6723], ["O", 0.6964, 0.6961, 0.3613], ["O", 0.83, 0.2235, 0.3022], ["O", 0.9945, 0.4296, 0.9919], ["O", 0.8885, 0.9747, 0.2997], ["Ca", 0.8659, 0.5699, 0.3802], ["O", 0.132, 0.7249, 0.5414], ["Ca", 0.6164, 0.5626, 0.4737], ["Ca", 0.9339, 0.3537, 0.1685], ["O", 0.5458, 0.442, 0.356], ["O", 0.1046, 0.3942, 0.2253], ["O", 0.1272, 0.8438, 0.2032], ["La", 0.6242, 0.4556, 0.9584], ["O", 0.6543, 0.0483, 0.7285], ["La", 0.8404, 0.0746, 0.1321], ["O", 0.1438, 0.837, 0.8298], ["Ca", 0.5781, 0.1017, 0.5729], ["O", 0.0011, 0.679, 0.0623], ["O", 0.3625, 0.2769, 0.2198], ["Ca", 0.5004, 0.6185, 0.7033], ["O", 0.5323, 0.4869, 0.1323], ["La", 0.5408, 0.9413, 0.0944], ["O", 0.0023, 0.5693, 0.7511], ["O", 0.2947, 0.4725, 0.4596], ["Ca", 0.14, 0.188, 0.6038], ["O", 0.6752, 0.0062, 0.2025], ["La", 0.3079, 0.8133, 0.1974], ["O", 0.97, 0.1693, 0.5321], ["La", 0.3232, 0.6717, 0.4909], ["Ca", 0.1116, 0.7368, 0.3558], ["O", 0.2496, 0.6943, 0.0238], ["La", 0.3915, 0.2768, 0.0338], ["O", 0.6267, 0.2732, 0.0618], ["Ca", 0.1024, 0.8168, 0.0059], ["O", 0.4097, 0.8613, 0.9299], ["O", 0.5309, 0.4595, 0.6132], ["Ca", 0.3549, 0.3908, 0.6196], ["O", 0.0019, 0.1748, 0.1451], ["O", 0.857, 0.7584, 0.5803], ["La", 0.0296, 0.3624, 0.8082], ["O", 0.175, 0.1887, 0.3821], ["O", 0.7886, 0.4591, 0.2482], ["O", 0.7089, 0.235, 0.5654], ["O", 0.3115, 0.6116, 0.6805], ["O", 0.665, 0.923, 0.9452], ["O", 0.5036, 0.698, 0.5156], ["Ca", 0.6613, 0.6076, 0.1998], ["O", 0.5943, 0.3186, 0.8319], ["O", 0.4715, 0.0985, 0.9479], ["O", 0.006, 0.4673, 0.4697], ["O", 0.9613, 0.9491, 0.0327], ["O", 0.2528, 0.6235, 0.2696], ["Ca", 0.5218, 0.9429, 0.8144], ["Ca", 0.2984, 0.7354, 0.8464], ["Ca", 0.7201, 0.0791, 0.3652], ["La", 0.8641, 0.1396, 0.7008], ["O", 0.5023, 0.601, 0.8945], ["Ca", 0.552, 0.3187, 0.4918], ["La", 0.5518, 0.8211, 0.3801], ["O", 0.3655, 0.992, 0.1531], ["Ca", 0.0001, 0.1144, 0.3527], ["O", 0.7705, 0.4904, 0.536], ["Ca", 0.4179, 0.6162, 0.0508], ["O", 0.4075, 0.2176, 0.5483], ["Ca", 0.9467, 0.8259, 0.1823], ["La", 0.8635, 0.3289, 0.4902], ["O", 0.847, 0.7545, 0.831], ["Ca", 0.6896, 0.3923, 0.6942], ["O", 0.5873, 0.7885, 0.7348], ["La", 0.899, 0.5943, 0.9367], ["O", 0.7218, 0.5427, 0.8072], ["O", 0.8787, 0.3373, 0.7055], ["O", 0.0474, 0.177, 0.7778], ["O", 0.1684, 0.3609, 0.6579], ["La", 0.6542, 0.7291, 0.8988], ["O", 0.5135, 0.7558, 0.176], ["O", 0.8992, 0.9567, 0.7136], ["O", 0.2282, 0.1796, 0.0089], ["Ca", 0.3731, 0.1614, 0.3675], ["La", 0.121, 0.5451, 0.6096], ["Ca", 0.8275, 0.8284, 0.4143], ["O", 0.9423, 0.7198, 0.3266], ["La", 0.649, 0.3226, 0.241], ["O", 0.5662, 0.1815, 0.3683], ["O", 0.7321, 0.6113, 0.0317], ["La", 0.6485, 0.1588, 0.9026]]}, "structure_after_r2scan": {"lattice_angstrom": [[11.857, -0.044, -0.416], [-0.044, 12.097, -0.776], [-0.416, -0.776, 12.004]], "sites_fractional": [["O", 0.3361, 0.4582, 0.0583], ["Ca", 0.192, 0.1795, 0.1553], ["Ca", 0.1115, 0.3244, 0.3625], ["Ca", 0.8126, 0.86, 0.8947], ["La", 0.0223, 0.8058, 0.697], ["O", 0.698, 0.9491, 0.5109], ["La", 0.1582, 0.5361, 0.0904], ["Ca", 0.7041, 0.8273, 0.6399], ["Ca", 0.0257, 0.0606, 0.8944], ["La", 0.3495, 0.4309, 0.2733], ["O", 0.8891, 0.1775, 0.9716], ["O", 0.3609, 0.8807, 0.4153], ["Ca", 0.2886, 0.9992, 0.9514], ["Ca", 0.8509, 0.5845, 0.6898], ["O", 0.6856, 0.704, 0.3732], ["O", 0.7268, 0.237, 0.3233], ["O", 0.0206, 0.4298, 0.9806], ["O", 0.8433, 0.9582, 0.2801], ["Ca", 0.8819, 0.5725, 0.4273], ["O", 0.1261, 0.7071, 0.5252], ["Ca", 0.6025, 0.5574, 0.4743], ["Ca", 0.9445, 0.3325, 0.107], ["O", 0.5333, 0.4182, 0.3462], ["O", 0.1554, 0.3762, 0.2007], ["O", 0.1015, 0.8703, 0.27], ["La", 0.5955, 0.4952, 0.9406], ["O", 0.6607, 0.0795, 0.754], ["La", 0.8345, 0.0767, 0.1207], ["O", 0.1552, 0.8793, 0.8498], ["Ca", 0.5677, 0.0885, 0.5896], ["O", 0.0136, 0.6627, 0.0819], ["O", 0.3962, 0.2499, 0.1654], ["Ca", 0.5212, 0.6444, 0.725], ["O", 0.583, 0.5439, 0.1346], ["La", 0.5049, 0.0824, 0.1337], ["O", 0.0204, 0.5147, 0.7367], ["O", 0.2688, 0.4342, 0.4503], ["Ca", 0.1287, 0.1693, 0.5808], ["O", 0.6638, 0.1955, 0.0887], ["La", 0.2812, 0.8434, 0.2059], ["O", 0.9381, 0.1306, 0.491], ["La", 0.3284, 0.7163, 0.5097], ["Ca", 0.0972, 0.7063, 0.3377], ["O", 0.2458, 0.7144, 0.0378], ["La", 0.3607, 0.2783, 0.9626], ["O", 0.7639, 0.4087, 0.0155], ["Ca", 0.0731, 0.7935, 0.9784], ["O", 0.4285, 0.8791, 0.9366], ["O", 0.5222, 0.4744, 0.6163], ["Ca", 0.3699, 0.3591, 0.5922], ["O", 0.9966, 0.1849, 0.2167], ["O", 0.8608, 0.727, 0.5809], ["La", 0.0323, 0.3358, 0.7965], ["O", 0.1794, 0.1526, 0.3998], ["O", 0.8265, 0.458, 0.2696], ["O", 0.6894, 0.2103, 0.5461], ["O", 0.3209, 0.659, 0.6831], ["O", 0.6759, 0.9662, 0.0113], ["O", 0.5251, 0.7298, 0.5504], ["Ca", 0.7501, 0.6239, 0.2109], ["O", 0.5324, 0.3247, 0.8654], ["O", 0.4468, 0.1108, 0.9483], ["O", 0.0072, 0.4388, 0.4729], ["O", 0.9499, 0.9356, 0.0298], ["O", 0.2799, 0.6359, 0.2742], ["Ca", 0.554, 0.9748, 0.8532], ["Ca", 0.3153, 0.7366, 0.8686], ["Ca", 0.7354, 0.072, 0.3875], ["La", 0.8469, 0.1047, 0.662], ["O", 0.4743, 0.6427, 0.9185], ["Ca", 0.5576, 0.2538, 0.4132], ["La", 0.5517, 0.8433, 0.3761], ["O", 0.3043, 0.02, 0.1555], ["Ca", 0.0268, 0.0458, 0.3315], ["O", 0.7617, 0.4773, 0.5398], ["Ca", 0.4172, 0.6261, 0.1093], ["O", 0.4281, 0.1923, 0.5266], ["Ca", 0.9225, 0.8133, 0.17], ["La", 0.8495, 0.3137, 0.4711], ["O", 0.9372, 0.7228, 0.8388], ["Ca", 0.6736, 0.3828, 0.6744], ["O", 0.638, 0.804, 0.8027], ["La", 0.8798, 0.5698, 0.9501], ["O", 0.7196, 0.5393, 0.8051], ["O", 0.8533, 0.3016, 0.714], ["O", 0.0369, 0.1398, 0.7314], ["O", 0.1904, 0.3377, 0.6681], ["La", 0.5883, 0.793, 0.0172], ["O", 0.486, 0.8053, 0.1872], ["O", 0.8908, 0.9382, 0.7489], ["O", 0.1921, 0.1635, 0.9682], ["Ca", 0.347, 0.0718, 0.3875], ["La", 0.1494, 0.518, 0.6056], ["Ca", 0.833, 0.8264, 0.4231], ["O", 0.9152, 0.7019, 0.3114], ["La", 0.6648, 0.3711, 0.2005], ["O", 0.5393, 0.0558, 0.3363], ["O", 0.7704, 0.7106, 0.0521], ["La", 0.7008, 0.2219, 0.9109]]}, "run_times": ["r²SCAN and HSE06 on the channel's crystal in our DFT code (8 atoms): 8 s on 16 vCPUs (Intel Xeon).", "melt, quench and vibrations of the glass with PET-MAD, 6 runs (99 atoms): 1,885 to 1,964 s each on 4 vCPUs (AMD EPYC).", "r²SCAN relaxation of the glass in our DFT code, 6 runs (99 atoms): 185 to 927 s each on 16 vCPUs (AMD EPYC, Intel Xeon).", "levels of the glass in our DFT code, once with HSE06 and twice with dielectric-dependent PBE0, 6 runs (99 atoms): 221 to 698 s each on 16 vCPUs (AMD EPYC).", "melt and quench of the insulator on the channel with PET-MAD, 10 runs (279 atoms): 1,130 to 1,645 s each on 16 vCPUs (AMD EPYC, Intel Xeon).", "r²SCAN relaxation of the stack in our DFT code, 10 runs (375 atoms): 328 to 1,493 s each on 16 vCPUs (Intel Xeon)."]}